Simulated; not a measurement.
{"formula": "Ga2Se3", "space_group": "Imm2", "property": "relaxed structure and formation energy", "method": {"name": "r²SCAN+rVV10", "program": "dft", "known_error": "On compounds with a large volume per atom in our tests, it missed measured formation enthalpies by 0.06 eV per atom and volumes by 1.7% on average. Its competing phases and elements may have used any of our builds. Put on one zero, their energies agreed within 0.13 meV per atom in nine of ten, but about one magnetic run in fifty ended in another state."}, "notes": ["A learned potential took the relaxation's first steps, and DFT finished it. No distortion of lower symmetry was looked for, except any that an order of spins or orbitals brings, so the crystal may be unstable against one.", "The hull is built from a list of measured and predicted phases of these elements, in the same method. Most of those were relaxed by a learned potential and then loosely by DFT, which in a few left the potential's cell as it was.", "A label such as Se1 counts that element's sites, in the structure's order.", "The formation energy is relative to α-Ga and trigonal Se.", "The relaxed crystal is itself among the listed phases, one from the Materials Project."], "caution": "Some of these results are doubtful; see the notes after them.", "structure": {"cell": {"a": 3.834, "b": 11.57, "c": 5.556}, "sites": [["Ga", "4d", 0, 0.1599, 0], ["Se", "2a", 0, 0, 0.2563], ["Se", "4d", 0, 0.3412, 0.2237]], "relaxed_in": "r²SCAN+rVV10", "before_relaxation": {"source": "a calculated one from the Materials Project", "space_group": "Imm2", "cell": {"a": 3.857, "b": 11.667, "c": 5.623}, "sites": [["Ga", "4d", 0, 0.1601, 0], ["Se", "2a", 0, 0, 0.2501], ["Se", "4d", 0, 0.3388, 0.2274]]}}, "values": {"formation_energy_eV_per_atom": -0.687, "energy_above_hull_meV_per_atom": 7, "cohesive_energy_eV_per_atom": 3.52, "band_gap_eV": 1.07, "gap_is_direct": false, "least_direct_gap_eV": 1.2, "density_g_per_cm3": 5.07, "volume_Å3_per_atom": 24.64, "magnetic_order": "none", "dimensions_of_bonding": 3, "is_polar": true, "nearest_neighbours_Å": {"Ga–Se": 2.33}, "neighbours": {"Ga": "4 Se (1 at 2.33, 1 at 2.44 and 2 at 2.46 Å) [GaSe₄ tetrahedron, angles 103 to 112°]", "Se1": "2 Ga at 2.33 Å (105° apart)", "Se2": "3 Ga (1 at 2.44 and 2 at 2.46 Å)"}, "shortest_distances_of_other_pairs_Å": {"Ga–Ga": 3.7}, "lowest_mixture_of_other_formulas": [{"formula": "Ga7Se10", "space_group": "R32", "share_of_atoms": 0.971, "formation_energy_eV_per_atom": -0.69, "structure_is_by_analogy": true}, {"formula": "Se", "share_of_atoms": 0.029}], "energy_above_that_mixture_meV_per_atom": -17}, "measured": ["Measured on Ga2Se3 (β, Cc): band gap 1.98 eV (300 K, indirect, optical absorption).", "Measured on Ga2Se3 (phase not stated): band gap 2.0 eV.", "Measured on Ga2Se3 (β, Cc): band gap 1.98 eV (300 K, electrical).", "Measured on Ga2Se3 (phase not stated): cohesive energy 3.37 eV per atom (heats of formation).", "Measured on Ga2Se3 (phase not stated): formation enthalpy -405.85 kJ/mol, or -0.84127 eV/atom (298 K).", "Measured on Ga2Se3 (phase not stated): formation enthalpy -406 kJ/mol, or -0.8416 eV/atom.", "Measured on Ga2Se3 (phase not stated): formation enthalpy -405.85 kJ/mol (298 K).", "Measured on Ga2Se3 (α, sphalerite, F-43m): smallest direct gap 2.1 eV.", "Measured on Ga2Se3 (Cc): volume 24.56 Å³/atom (diffraction)."], "notes_on_the_results": {"notes": ["Through its 4 Se, Ga shares corners with 7 Ga (Ga–Se–Ga 103 to 108°).", "The crystal lies 7 meV per atom above another structure of this formula, a measured one (COD 2020137) in space group Cc. That structure has a formation energy of −0.694 eV per atom and 24.6 Å³ per atom, and is listed with 10 atoms in its primitive cell. On its own mesh of k-points, that structure's gap is 1.6 eV in r²SCAN+rVV10.", "No moments survive from a start with parallel spins.", "The band gap is indirect, from the zone-boundary point k = (0, 1, 0) to Γ. The least direct gap lies at Γ. Here k is in the reciprocal axes of the conventional cell.", "At its size, the gap in r²SCAN+rVV10 is typically 20 to 40% too narrow, by our tests, and can be under half the real one."]}, "run_times": {"relaxation_and_ground_state": ["The learned potential PET-MAD, first guess at the structure, which DFT may not use (5 atoms): 14 s on 4 vCPUs (Intel Xeon).", "r²SCAN+rVV10 single point, 2 runs (5 atoms): 9 s (64 k-points, spin-polarised) and 11 s (320 k-points) on 4 vCPUs (AMD EPYC).", "r²SCAN+rVV10 relaxation (5 atoms, 64 k-points, 5 steps): 12 s on 4 vCPUs (AMD EPYC).", "r²SCAN+rVV10 single point with band energies, 2 runs (5 atoms, 64 k-points): 9 s (bands at 8 k-points) and 13 s (bands at 96 k-points) on 4 vCPUs (AMD EPYC).", "Together these used 4.5 vCPU-minutes."]}}